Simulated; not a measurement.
{"formula": "SrFe12O19", "space_group": "P6_3/mmc", "property": "the optical frequencies, with the atoms that move in each", "method": {"name": "lattice dynamics at Γ, starting from the crystal as relaxed in HSE06+D3", "program": "our DFT code", "as_run": ["Our DFT code calculated the vibrations at Γ by perturbation theory in HSE06+D3, for the relaxed crystal, in its magnetic order. The force constants come from a coarser k-mesh than usual, on which soft polar vibrations come out too soft."], "in_general": "The harmonic frequencies at the zone centre of the primitive cell are calculated in the ground state's own method and magnetic order, for a metal or an insulator. They leave out the longitudinal shift, anharmonicity and the rest of the zone, so they can't show that a crystal is stable. Against 15 or more crystals' measurements, r²SCAN's and HSE06's highest frequency was typically 2 or 3% off, more if soft. Our DFT code gives the force constants, or VASP the forces on displaced atoms, from which our own scripts take them. The scripts impose the crystal's symmetry and the acoustic sum rule, and find the modes."}, "notes": ["Our DFT code calculated the vibrations at Γ by perturbation theory in HSE06+D3, for the relaxed crystal, in its magnetic order. The force constants come from a coarser k-mesh than usual, on which soft polar vibrations come out too soft."], "caution": "Some of these results are doubtful; see the notes after them.", "values": {"lowest_optical_vibration_at_Γ_in_cm⁻¹": null, "highest_vibration_at_Γ_without_the_longitudinal_shift_in_cm⁻¹": null}, "structure": {"cell": {"a": 5.852, "c": 22.87}, "sites": [["Sr", "2c", "1/3", "2/3", 0.25], ["Fe", "2a", 0, 0, 0], ["Fe", "2b", 0, 0, 0.25], ["Fe", "4f", "1/3", "2/3", 0.5272], ["Fe", "4f", "1/3", "2/3", 0.6909], ["Fe", "12k", 0.1689, 0.3378, 0.1093], ["O", "4e", 0, 0, 0.1519], ["O", "4f", "1/3", "2/3", 0.0551], ["O", "6h", 0.8183, 0.6366, 0.25], ["O", "12k", 0.1571, 0.3142, 0.5524], ["O", "12k", 0.4958, 0.9916, 0.1513]], "relaxed_in": "HSE06+D3", "starting_structure": "a measured one from the Crystallography Open Database"}, "notes_on_the_results": {"notes": ["This tool's values are printed only as calculated, and are too unsure to count as results. It has a soft vibration that may be polar, which may need a finer k-mesh than is used for a cell of this size.", "Optical vibrations at Γ in cm⁻¹, each with the element that has the largest share of its kinetic energy: 49 (×2, 70% Fe), 52 (×2, 52% Sr), 53 (78% Fe), 62 (66% Fe), 65 (×2, 86% Sr), 74 (×2, 43% Sr), 82 (74% O), 82 (74% O), 88 (×2, 72% Fe), 99 (70% Fe), 105 (50% Sr), 111 (69% Sr), 120 (×2, 76% Fe), 127 (91% Fe), 127 (91% Fe), 135 (×2, 87% Fe), 142 (65% Fe), 142 (65% Fe), 143 (74% Fe), 154 (×2, 56% Fe), 162 (×2, 75% Fe), 165 (×2, 65% Fe), 169 (×2, 77% Fe), 170 (×2, 82% Fe), 175 (×2, 84% Fe), 187 (×2, 92% Fe), 188 (×2, 93% Fe), 191 (76% Fe), 201 (84% Fe), 210 (×2, 61% O), 212 (85% Fe), 214 (×2, 56% O), 215 (×2, 78% Fe), 217 (88% Fe), 217 (×2, 73% Fe), 218 (84% Fe), 225 (79% Fe), 237 (×2, 68% O), 237 (×2, 56% O), 240 (×2, 81% Fe), 266 (75% Fe), 269 (×2, 71% Fe), 275 (×2, 70% Fe), 280 (100% O), 280 (100% O), 285 (×2, 84% O), 287 (×2, 90% O), 287 (×2, 90% O), 288 (×2, 78% O), 299 (51% O), 306 (×2, 79% Fe), 310 (78% Fe), 321 (×2, 64% O), 321 (100% O), 322 (100% O), 324 (×2, 69% O), 326 (67% Fe), 332 (62% O), 332 (×2, 74% Fe), 343 (88% Fe), 345 (61% Fe), 352 (73% Fe), 352 (×2, 75% Fe), 362 (56% O), 364 (×2, 76% Fe), 366 (58% O), 367 (×2, 88% O), 369 (×2, 96% O), 372 (×2, 87% Fe), 392 (×2, 91% O), 396 (×2, 92% O), 400 (×2, 90% O), 408 (×2, 92% O), 414 (52% O), 421 (59% O), 424 (51% Fe), 433 (×2, 88% O), 434 (×2, 87% O), 434 (×2, 87% O), 435 (×2, 87% O), 438 (54% Fe), 456 (91% O), 456 (91% O), 458 (91% O), 458 (91% O), 463 (×2, 85% O), 464 (×2, 87% O), 466 (×2, 93% O), 466 (×2, 93% O), 471 (67% O), 481 (78% O), 486 (66% O), 494 (66% O), 505 (84% O), 511 (82% O), 524 (91% O), 525 (93% O), 536 (83% O), 549 (×2, 90% O), 549 (×2, 90% O), 550 (×2, 89% O), 550 (×2, 89% O), 563 (×2, 87% O), 563 (×2, 88% O), 564 (×2, 87% O), 566 (×2, 88% O), 601 (×2, 82% O), 602 (×2, 82% O), 627 (85% O), 632 (×2, 95% O), 633 (×2, 95% O), 634 (×2, 96% O), 636 (×2, 96% O), 638 (89% O), 639 (89% O), 695 (95% O), 696 (99% O), 698 (82% O), 715 (91% O), 717 (94% O), 721 (92% O), 722 (93% O), 724 (98% O), 727 (96% O), 762 (99% O), 762 (99% O). In a polar crystal these are the transverse frequencies.", "Each element's frequency in cm⁻¹, if one of its atoms moved in every primitive cell, all in step, with the other atoms held, as a root mean square over sites and directions: Sr 101, Fe 290 and O 469. The root mean square of all the frequencies at Γ, with the three acoustic ones as zero, is 403 cm⁻¹."], "on_the_method": {"caveats": ["D3's coefficients change steeply with this crystal's size, which may have given it a false cell, energy, modulus or magnetic order."]}}, "run_times": {"this_calculation": ["Our DFT code, HSE06+D3 DFPT Γ-point phonons with their ground state (64 atoms, 9 k-points, spin-polarised): 6.8 h on 32 vCPUs (Intel Xeon)."]}}